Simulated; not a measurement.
{"formula": "BN", "space_group": "P6_3/mmc", "property": "point defect", "of": {"defect": "Cd on B's site"}, "method": {"name": "DD-RSH-CAM supercell at one k-point, with the atoms relaxed from where r²SCAN+rVV10 left them after a search in PBEsol, and corrected for its size, with r²SCAN+rVV10's changes of energy in a larger supercell of 200 atoms", "program": "VASP 6.6.1, with our DFT code for the band gap and the permittivities, and pydefect 0.10.1 for the correction", "known_error": "This sort of defect wasn't checked systematically, but donors' levels deeper than 0.1 eV were 0.4 eV from measured ones on average, and anion vacancies' 0.2 eV; those tests had no larger supercell and no relaxation in the hybrid. This method failed a later check on impurities of many sorts, though it would have passed without the cases in Ge. It missed 6 of 24 measured levels, and we allowed at most a fifth. With each missed one put at a band edge, it was off by 19% of the gap on average, and a guess of mid-gap by 28%. That leaves out 82 more, which it hadn't settled or hadn't been run for. Of the 17 in hosts other than Ge it missed 3, and was off by 14%, against that guess's 25%."}, "notes": ["Charges from +1 to −1 were calculated, in a supercell of 96 atoms whose images lie 9.9 Å apart. There, at one mean-value k-point, away from Γ, VASP relaxed ten defect structures with PBEsol, and then, with r²SCAN+rVV10, the best at each charge that the defect held. A relaxation stops, often at its first step in the second functional, once it is predicted to gain under 4 meV more in the first or 8 meV in the second, and that gain is counted. One that runs out of steps may have up to 50 meV left. The size correction (after Kumagai and Oba) uses a static permittivity of 3.2 to 6.3 by axis.", "No charge more negative than −1 was calculated, so any level at which this Cd takes electrons into its own s shell is missing. Each charge's spin was chosen at a k-point that splits degenerate levels, and in PBEsol unless another came close there, so a higher one may be the true one. Only the nearest neighbours are listed, so longer bonds may be left out.", "The remaining notes are on the crystal's structure and ground state.", "The gap in r²SCAN+rVV10 is typically 20 to 30% too narrow, by our tests."], "values": {"host_band_gap_eV": 6.74, "stable_charges": null, "transition_levels": [{"charges": "+1/0", "above_valence_band_eV": null, "below_conduction_band_eV": null}, {"charges": "0/-1", "above_valence_band_eV": 3.14, "below_conduction_band_eV": 3.59}], "capture_of_a_carrier": {"charge_before": 0, "captures": "electron", "zero_phonon_line_eV": 3.59, "relaxation_energy_eV": 0.65, "mean_phonon_energy_meV": 135, "huang_rhys_factor": null, "classical_barrier_to_nonradiative_capture_eV": 3.32, "emission_peak_if_radiative_eV": 2.94, "emission_width_at_300_K_eV": 0.7}}, "structure": {"cell": {"a": 2.501, "c": 6.526}, "sites": [["B", "2c", "1/3", "2/3", 0.25], ["N", "2d", "1/3", "2/3", 0.75]], "relaxed_in": "r²SCAN+rVV10", "starting_structure": "a measured one from the Crystallography Open Database"}, "ground_state": {"method": "r²SCAN+rVV10", "program": "our DFT code", "energy_above_hull_meV_per_atom": 0, "magnetic_order": "none"}, "notes_on_the_results": {"notes": ["VASP then relaxed the perfect cell and four of the defect's structures in DD-RSH-CAM, on the same lattice but without dispersion forces. The perfect cell's atoms hardly moved. The valence-band top is the perfect cell's highest level, moved by r²SCAN's step from its k-point to the true top, and the gap of 6.7 eV is DD-RSH-CAM's by our DFT code. DD-RSH-CAM's share of exact exchange falls from 100% at short range to 26% at long range, which is the inverse of the crystal's electronic permittivity, and is half way between at 0.3 Å.", "The study in r²SCAN has these doubts. At a charge of +1 the second hole comes out 2.04 eV less deep than the first, but from plain r²SCAN, which tends to spread such carriers. So that charge may well lie lower, and its energy and levels aren't settled. The hybrid started only from its structures, so a level beside a charge of +1 isn't settled here either.", "With r²SCAN+rVV10, VASP also relaxed the states that are stable or nearly so in a larger supercell, of 200 atoms whose images lie 12.5 Å apart, and corrected them likewise. That changed their energies by −0.08 eV at +1, −0.01 eV at 0 and +0.09 eV at −1. DD-RSH-CAM wasn't run in that cell, and its energies at those charges are given the same changes.", "As the Fermi level rises through the gap, the defect's charge seems to go from +1 to 0, then −1. (+1/0) isn't settled, and came out 1.98 eV above the valence-band top and 4.76 eV below the conduction-band bottom. (0/−1) lies 3.14 eV above the valence-band top and 3.59 eV below the conduction-band bottom.", "Counting from the valence-band top, the study from r²SCAN+rVV10's energies, in HSE06's gap of 5.5 eV, has (+1/0) unsettled at 0.99 eV; (0/−1) at 3.03 eV. That puts (0/−1) 2.49 eV below HSE06's conduction-band bottom. That study's energy at a charge of 0 isn't plain r²SCAN's, whose self-interaction tends to spread a carrier. The trapped hole's energy is taken from its orbital, as calculated in the same structure without that carrier. Not all of that study's levels are settled.", "At a charge of −1, it has 4 N at 2.06 to 2.32 Å, where B had 3 N at 1.44 Å, and lies 1.2 Å off the site. At a charge of 0, with one unpaired electron and 68% of the atoms' spin on one N, it has 4 N at 2.09 to 2.25 Å, where B had 3 N at 1.44 Å, and lies 1.2 Å off the site. At a charge of +1, with two unpaired electrons and 84% of the atoms' spin on three N, it has 4 N at 2.16 to 2.19 Å, where B had 3 N at 1.44 Å, and lies 1.3 Å off the site.", "The defect's own relaxation in DD-RSH-CAM gained 0.03 eV at +1, 0.18 eV at 0 and 0.06 eV at −1. With self-interaction taken out, the study in r²SCAN traps a hole 3.03 eV from the valence-band top, at a charge of 0. Methods can differ by half an eV or more on such a carrier, even on one structure.", "At a charge of 0 the defect can capture an electron from the conduction-band bottom, which frees 3.59 eV. The atoms then move, by 3.6 amu^½ Å in mass-weighted distance, and give 0.65 eV to phonons, so the emission peaks at 2.94 eV. Of that relaxation, 0.15 eV is the correction for the cell's size, mostly for the ions' polarisation beyond it. The motion and its forces are only those within the cell. By the forces that set off that motion, the phonons' mean energy is 135 meV, and so the Huang–Rhys factor is 4.8. That makes the band 0.70 eV wide at half its height in the cold, and 0.70 eV at 300 K. The two states' parabolas cross 3.3 eV up, which is the classical barrier to capture without light. Any error in DD-RSH-CAM's gap passes into these energies. Stiff modes rule the phonons' mean energy, and far softer ones the atoms' motion, so that Huang–Rhys factor can't be trusted. This hybrid's light wasn't checked against measurement.", "This defect has no settled list of stable charges in HSE06 or DD-RSH-CAM, so the functionals aren't compared on those, or on whether it has donor or acceptor levels. The one level that can be compared is (0/−1): r²SCAN+rVV10, HSE06 and DD-RSH-CAM put it 55%, 44% and 47% of the way up their gaps, and differ by 11% of the gap. Levels that aren't settled in r²SCAN+rVV10, HSE06 or DD-RSH-CAM are left out of this comparison, and the functionals may differ more on those. These results aren't independent: each hybrid starts from r²SCAN+rVV10's structures and spins and tries no other charge, and r²SCAN+rVV10 takes HSE06's band edges.", "Across a series of dopants on B's site in this crystal, r²SCAN+rVV10, HSE06 and DD-RSH-CAM mostly agree on the trend of the levels that all three give as values. Among 12 dopants, 66 pairs of those levels have the same charges and lie at least 5% of the gap apart in some functional, and all three put 54 of these pairs in the same order. That leaves out any level that one of them doesn't settle, on which they may agree less. On whether a dopant can turn positive, negative, both or neither anywhere in the gap, they agree for 9 of the 9 whose stable charges all three give."]}, "run_times": {"this_property": ["Our DFT code, r²SCAN DFPT permittivity and Born charges with their ground state (4 atoms, 324 k-points, further k-points of its own for the field's response): 16 s on 4 vCPUs (Intel Xeon).", "Our DFT code, RPA@r²SCAN dielectric matrix at one q-point with its ground state (4 atoms, 18 k-points, 317 empty bands, 150 eV screening cutoff): 2 s on 4 vCPUs (AMD EPYC).", "Our DFT code, DD-RSH-CAM single point (4 atoms, 192 k-points): 3 s on 16 vCPUs (AMD EPYC).", "Our DFT code, DD-RSH-CAM's screened stand-in single point with band energies (4 atoms, 192 k-points, bands at 6 k-points): 11 s on 16 vCPUs (AMD EPYC).", "Our DFT code, r²SCAN single point, 2 runs (4 atoms): 3 s (324 k-points) and 7 s (1,350 k-points) on 4 vCPUs.", "Our DFT code, r²SCAN single point with band energies, 4 runs (4 atoms): from 2 s (720 k-points, bands at 4 k-points) to 4 s (324 k-points, bands at 140 k-points) on 4 vCPUs, summing to 12 s.", "Our DFT code, HSE06 single point with band energies (4 atoms, 192 k-points, bands at 6 k-points): 12 s on 16 vCPUs (AMD EPYC).", "Our DFT code, r²SCAN DFPT Γ-point phonons, permittivity and Born charges with their ground state (4 atoms, 324 k-points, further k-points of its own for the field's response): 8 s on 4 vCPUs (Intel Xeon 6975P-C).", "pydefect, finite-size charge corrections, 22 runs: 2 to 4 s each on 4 vCPUs (AMD EPYC), summing to 61 s.", "Its runs, timed or not, include those on the perfect crystal, and the semilocal search for the defect's structures."]}}